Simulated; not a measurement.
{"formula": "Rb3YNp2Se6", "space_group": "C2/m", "property": "refractive index and optical absorption", "method": {"name": "r²SCAN+rVV10 by independent particles, moved to HSE06's gap, without excitons, local fields, phonons or spin–orbit coupling", "program": "dft", "known_error": "We have no test on magnets, and in our tests on 54 other crystals with direct gaps over 1.2 eV, it missed the refractive index measured below the gap by 3% on average."}, "notes": ["In a magnet one shift for all transitions is crude, and those within an ion's own shell, which colour many such crystals, are missing. With Np, spin–orbit coupling could lower the edge by anything from almost nothing to about 1.2 eV, and no value from this spectrum is corrected for that. If p, d or f levels of Np form a band edge, spin–orbit coupling mixes them, which can brighten a weak or forbidden transition, though not one that parity forbids, and can shrink the spread between polarisations. r²SCAN+rVV10 misplaces the f levels of Np, so the transitions from or to them are unreliable.", "Spin–orbit coupling, which is left out, splits a partly filled f shell, and may change the gap and this spectrum markedly.", "The onsets share the error of HSE06's gap. We have no test on such magnets, and in our tests on four magnetic dioxides of actinides HSE06 missed the measured gap by 0.3 eV on average.", "Coordinates of k are in the reciprocal axes of the conventional cell.", "The remaining notes are on the crystal's structure and ground state.", "A partly filled 5f shell has several states in r²SCAN, and a calculation can end in one that is up to 0.1 eV per atom above the lowest, with another gap and another ranking of the magnetic orders.", "The ground state's moments on neptunium are the spins alone, without the orbital moments that spin–orbit coupling brings. The real moments on neptunium, and their order, may be quite different, or they may vanish.", "r²SCAN puts the filled 5f levels of neptunium too high and the empty ones too low, so the real gap may be much wider than r²SCAN's.", "r²SCAN+rVV10 can choose the wrong magnetic order, or give one to a crystal that really has none."], "structure": {"cell": {"a": 7.421, "b": 12.868, "c": 8.282, "beta": 107.5}, "sites": [["Rb", "2a", 0, 0, 0], ["Rb", "4g", 0, 0.3321, 0], ["Y", "2d", 0, 0.5, 0.5], ["Np", "4h", 0, 0.1662, 0.5], ["Se", "4i", 0.2398, 0, 0.7009], ["Se", "8j", 0.2301, 0.3367, 0.7002]], "relaxed_in": "r²SCAN+rVV10", "starting_structure": "a calculated one from the Alexandria database"}, "values": {"refractive_index_at_long_wavelengths": 2.32, "electronic_permittivity": 5.37, "refractive_index_at_589_nm": 2.7, "refractive_index_at_589_nm_by_polarisation": {"nearly perpendicular to the ab plane": 2.31, "at 5° from a": 2.7, "along b": 3.05}, "birefringence_at_long_wavelengths": 0.277, "birefringence_at_589_nm": 0.744, "abbe_number": null, "onset_of_direct_absorption_at_1_per_μm_eV": 1.94, "onset_above_band_gap_eV": 0.27, "onset_of_direct_absorption_at_10_per_μm_eV": 2.3, "direct_absorption_at_589_nm_per_μm": 6.1, "efficiency_of_an_ideal_solar_cell_0.5_μm_thick_by_direct_absorption_percent": 20.1}, "ground_state": {"method": "r²SCAN+rVV10", "program": "dft", "energy_above_hull_meV_per_atom": 1, "magnetic_order": "ferromagnetic"}, "notes_on_the_results": {"notes": ["Every transition is moved up by 0.94 eV, which makes the least direct gap 1.91 eV, as in HSE06. The band gap in HSE06 is 1.67 eV, and without phonons nothing is absorbed between the two.", "The transition across r²SCAN+rVV10's least direct gap, at the zone-boundary point k = (0, 1, 0), is weak: its Kane energy 2|p|²/m is 0.85 eV, as a mean over polarisations. That is summed over the 2 transitions within about 0.03 eV of the lowest. The first transition at that point whose mean Kane energy is 1 eV or more lies 2.09 eV higher.", "Some polarisation reaches 1 per μm at 1.91 eV, and at 2.29 eV all of them do, a spread of 0.38 eV. The first polarisation lies along b and the last at 5° from c, 90° apart.", "Up to 9 eV, the mean ε₂, smoothed by 0.1 eV, has peaks of 2.6 at 2.4 eV, 5.5 at 5.2 eV and 6.8 at 7.7 eV.", "Light of 589 nm lies above the direct gap, so the index there is the real part of a complex one, which we haven't tested and which can change fast with the wavelength. The mean index doesn't rise from 656 nm to 486, where it is 2.63 and 2.33, so it has no Abbe number.", "Sunlight (AM1.5G) offers 23.4 mA/cm² above the band gap of 1.67 eV, of which a film 500 nm thick on a mirror, with no reflection at its front, absorbs 16.0 by direct transitions. With only the radiative loss of a perfect absorber with that gap, a film's efficiency would be 20.1%."]}, "run_times": {"this_property": ["HSE06 single point with band energies, with its SCF unconverged, 2 runs (12 atoms, 3×3×3 k-mesh, bands at 5 k-points, spin-polarised): 1.8 to 3.3 min each on 16 vCPUs (Intel Xeon).", "PBEsol+U single point, 2 runs (12 atoms, 8 k-points, spin-polarised): 28 to 60 s each on 4 vCPUs (Intel Xeon).", "PBEsol+U search for the lowest filling of the orbitals (12 atoms, 8 k-points, spin-polarised, light settings): 4.7 min on 4 vCPUs (Intel Xeon).", "HSE06 single point with band energies (12 atoms, 3×3×3 k-mesh, bands at 5 k-points, spin-polarised): 13 min on 16 vCPUs (Intel Xeon).", "r²SCAN+rVV10 single point with independent-particle optics (12 atoms, 192 k-points, 95 empty bands, k·p interpolation between the k-points, spin-polarised): 26 min on 32 vCPUs (Intel Xeon).", "r²SCAN+rVV10 single point with independent-particle optics (12 atoms, 192 k-points, 1 k-point for the optics, 49 empty bands, spin-polarised): 23 min on 16 vCPUs (Intel Xeon).", "Together these used 26 vCPU-hours."]}}